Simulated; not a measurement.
{"formula": "Ba3Bi2TeO9", "space_group": "P-3c1", "property": "relaxed structure and ground state", "method": {"name": "r²SCAN", "program": "dft", "spin_orbit_shift_from": {"band gap": "r²SCAN+SOC", "formation energy": "r²SCAN+SOC"}, "in_general": "The crystal is relaxed with density functional theory in a plane-wave PAW code, using r²SCAN, a meta-GGA functional, with spin. DFT starts from a learned potential's guess (PET-MAD or PET-OMat) where that lies near the starting structure, and from the starting structure too where the guess goes far. A few collinear magnetic orders are tried wherever a moment survives, and the relaxation keeps the starting symmetry unless such an order lowers it. All this is at 0 K, for perfectly ordered crystals, without zero-point energy, spin–orbit coupling, a Hubbard U or long-range dispersion forces."}, "structure": {"cell": {"a": 6.212, "c": 14.819}, "sites": [["Ba", "2a", 0, 0, 0.25], ["Ba", "4d", "1/3", "2/3", 0.081], ["Bi", "4d", "1/3", "2/3", 0.3324], ["Te", "2b", 0, 0, 0], ["O", "6f", 0.4459, 0, 0.25], ["O", "12g", 0.0759, 0.2857, 0.9248]], "relaxed_in": "r²SCAN", "starting_structure": "a measured one from the Crystallography Open Database", "before_relaxation": {"space_group": "P-3c1", "cell": {"a": 6.183, "c": 14.864}, "sites": [["Ba", "2a", 0, 0, 0.25], ["Ba", "4d", "1/3", "2/3", 0.081], ["Bi", "4d", "1/3", "2/3", 0.3314], ["Te", "2b", 0, 0, 0], ["O", "6f", 0.4543, 0, 0.25], ["O", "12g", 0.0866, 0.2882, 0.926]]}}, "values": {"volume_Å3_per_atom": 16.51, "density_g_per_cm3": 7.39, "formation_energy_eV_per_atom": -2.099, "cohesive_energy_eV_per_atom": 4.67, "band_gap_eV": 2.61, "least_direct_gap_eV": 2.74, "formation_energy_with_spin_orbit_eV_per_atom": -2.032, "band_gap_with_spin_orbit_eV": 1.77, "magnetic_order": "none"}, "measured": ["Measured at an unlisted temperature: a = 6.183 Å and c = 14.864 Å (Park and Woodward, International Journal of Inorganic Materials 2, 153, 2000; COD 1521722). The relaxed volume is 0.6% larger. In the measured cell, the relaxed fractional coordinates put every atom within 0.07 Å of its measured place."], "notes_on_the_results": {"notes": ["Relaxed Ba₃Bi₂TeO₉: space group P-3c1, 30 atoms in the primitive cell, 16.51 Å³ per atom, 7.39 g/cm³", "Neighbours: Ba1 has 12 O (3 at 2.77, 6 at 3.04 and 3 at 3.44 Å) [distorted BaO₁₂ cuboctahedron]. Ba2 has 9 O (3 at 2.70, 3 at 3.10 and 3 at 3.12 Å) [3 more O at 3.53 Å]. Bi has 6 O (3 at 2.20 and 3 at 2.50 Å). Te has 6 O at 1.94 Å [TeO₆ octahedron]. O1 has 2 Bi at 2.20 Å (162° apart) and 4 Ba (1 at 2.77, 2 at 3.10 and 1 at 3.44 Å). O2 has 1 Te at 1.94 Å, 1 Bi at 2.50 Å and 3 Ba (1 at 2.70, 1 at 3.04 and 1 at 3.12 Å). The shortest Ba–Bi distance is 3.68 Å and Ba–Te 3.70 Å.", "Formation energy: −2.099 eV per atom, from bcc Ba (space group Im-3m), rhombohedral Bi (space group R-3m), trigonal Te (space group P3_121) and O₂ molecules.", "Magnetism: no moments survive from a start with parallel spins.", "Band gap (r²SCAN): 2.61 eV, indirect, from a point near k = (0.01, 0.25, 0.11) to Γ. At their nearest, the two edges' k-points lie 0.30 Å⁻¹ apart. The least direct gap is 2.74 eV, at Γ. Here k is in the reciprocal axes of the conventional cell.", "Band gap in r²SCAN, with spin–orbit coupling: 1.77 eV, against 2.61 eV without it. With it the least direct gap is 1.91 eV.", "In r²SCAN the coupling raises the formation energy by 0.067 eV per atom, to −2.032."]}, "run_times": {"this_calculation": ["r²SCAN single point (30 atoms, 36 k-points, spin-polarised): 11 s on 16 vCPUs (AMD EPYC).", "r²SCAN single point, 2 runs (30 atoms): 17 s (36 k-points) and 27 s (72 k-points) on 4 vCPUs (AMD EPYC).", "r²SCAN relaxation (30 atoms, 36 k-points, 5 steps): 14 s on 16 vCPUs (AMD EPYC).", "r²SCAN single point with band energies, 3 runs (30 atoms, 36 k-points): from 13 s (bands at 38 k-points) to 17 s (bands at 34 k-points) on 16 vCPUs (AMD EPYC), summing to 43 s.", "r²SCAN+SOC single point with band energies, 2 runs (30 atoms, 36 k-points): 27 s (bands at 10 k-points) and 38 s (with a search for the band edges over many further k-points) on 16 vCPUs (AMD EPYC).", "Together these used 38 vCPU-minutes."]}}